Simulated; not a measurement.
{"formula": "NdTbH2I4", "space_group": "P-6m2", "property": "Bader charges", "method": {"name": "r²SCAN+rVV10, with Bader's analysis of the density", "program": "our DFT code", "known_error": "In our tests on ten compounds of lanthanides with 4f in the core, our DFT code's charge on the lanthanide was 0.03 to 0.08 e higher than VASP's, and no other element's differed by more."}, "notes": ["A Bader charge is not an oxidation state: in a salt it's usually smaller, and in an alloy it also counts how the atoms share the space.", "Our own script averages the atoms' charges, and gives any maximum of the density on a bond between two like atoms of a non-metal or metalloid to those atoms.", "The values leave out spin–orbit coupling.", "The remaining notes are on the crystal's structure and ground state.", "Nd and Tb are calculated as trivalent, with their 4f electrons held in the core, so those moments and levels are left out. Their PAW files are pslibrary's, regenerated with an added f projector that was set by agreement with VASP.", "The gap in r²SCAN+rVV10 is usually too narrow, but the 4f levels that are left out, above all Pr's and Tb's, can really lie inside a wide gap, and make the real one narrower still.", "With spin–orbit coupling a gap in r²SCAN+rVV10 is usually too narrow, so it needn't be nearer the real one than the gap without.", "The ground state's values with spin–orbit coupling are our DFT code's without it, plus the changes that VASP finds in r²SCAN, since our DFT code can't add it with our PAW files that hold 4f electrons in the core."], "caution": "The crystal's structure or ground state is in some doubt; see the notes after the results.", "structure": {"cell": {"a": 4.051, "c": 15.491}, "sites": [["Nd", "1a", 0, 0, 0], ["Tb", "1b", 0, 0, 0.5], ["H", "1c", "1/3", "2/3", 0], ["H", "1f", "2/3", "1/3", 0.5], ["I", "2h", "1/3", "2/3", 0.365], ["I", "2i", "2/3", "1/3", 0.1409]], "relaxed_in": "r²SCAN+rVV10", "starting_structure": "a calculated one from the Open Quantum Materials Database"}, "values": {"mean_charges_e": {"Nd": 1.82, "Tb": 1.85, "H": -0.63, "I": -0.6}, "mean_basin_volumes_Å3": {"Nd": 18.7, "Tb": 16.5, "H": 8.4, "I": 42.0}}, "ground_state": {"method": "r²SCAN+rVV10", "program": "our DFT code", "energy_above_hull_meV_per_atom": 4, "magnetic_order_without_4f_moments": "none"}, "notes_on_the_results": {"notes": ["The remaining notes are on the crystal's structure and ground state.", "The ground state's band edges weren't searched for again with spin–orbit coupling, so its gap with that may be too wide."]}, "run_times": {"this_property": ["Our DFT code, r²SCAN+rVV10 single point with Bader charges (8 atoms, 243 k-points): 32 s on 4 vCPUs (Intel Xeon)."]}}